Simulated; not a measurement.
{"formula": "ScIr2", "space_group": "Fd-3m", "property": "electron–phonon coupling and superconductivity", "method": {"name": "An attempt at harmonic phonons and their coupling to the electrons by linear response in r²SCAN, without spin–orbit coupling", "program": "dft", "known_error": "In our tests, several metals that have been made had an imaginary phonon in PBEsol, and of the 48 that didn't, three had one in r²SCAN."}, "notes": ["The remaining notes are on the crystal's structure and ground state.", "A real form can lie above another if it is made at high pressure or temperature. DFT can also misrank two forms, as r²SCAN puts rutile above anatase, and hcp Co above bcc."], "caution": "The crystal's structure or ground state is in some doubt; see the notes after the results.", "values": {"electron_phonon_coupling_lambda": null, "superconducting_temperature_K": null}, "structure": {"origin_choice": 2, "cell": {"a": 7.359}, "sites": [["Sc", "8a", 0.125, 0.125, 0.125], ["Ir", "16d", 0.5, 0.5, 0.5]], "relaxed_in": "r²SCAN", "starting_structure": "a measured one from the Crystallography Open Database"}, "measured": ["The measured superconducting critical temperature is 2.07 K, though another report gives 1.03 K (quoted by Górnicka et al., Scientific Reports, 2023)."], "ground_state": {"method": "r²SCAN", "program": "dft", "energy_above_hull_meV_per_atom": 37, "magnetic_order": "none"}, "notes_on_the_results": {"notes": ["No value is given. In r²SCAN it has an imaginary harmonic phonon, of 6.0i meV at Γ. The crystal may distort, or be held by its atoms' own motion, or the functional may be wrong. Over the three modes of that frequency, Ir has 100% of the atoms' mean square displacement. Of the mean square motion between Ir and its nearest neighbours (Ir), nearly all is across the bonds. Spin–orbit coupling is left out, which may matter with Ir.", "The remaining notes are on the crystal's structure and ground state.", "The crystal lies 37 meV per atom above another structure of this formula, one from OQMD in space group P6_3/mmc."]}, "run_times": {"this_property": ["r²SCAN single point, 2 runs (6 atoms): 6 s (5×5×5 k-mesh) and 6 s (1,024 k-points) on 4 vCPUs (Intel Xeon).", "r²SCAN relaxation (6 atoms, 7×7×7 k-mesh, 3 steps): 8 s on 4 vCPUs (Intel Xeon).", "r²SCAN DFPT electron–phonon coupling with its ground state, Boltzmann resistivity and Eliashberg equations, stopped early after an imaginary phonon (6 atoms, 432 k-points, 16-point q-mesh): 2.4 min on 16 vCPUs (Intel Xeon).", "Together these used 39 vCPU-minutes."]}}